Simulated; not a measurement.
{"step": "CHNH2* → NH2* + CH*", "face": "CoSi₂(110)", "about": "Part of a network of reactions for the thermal atomic layer deposition of CoSi2 on itself. The slab was cut from the crystal at rev-vdW-DF2's lattice (a = 5.349 Å), and is 7.6 Å thick, with its lowest 60% of atoms held and Co and Si outermost. In rev-vdW-DF2 its surface energy is 16% above that of the lowest face that was tried, (111), at chemical potentials midway between those of the film's equilibria with its two neighbouring solids. In rev-vdW-DF2's tests of this slab with Cl, CO and an adatom, a finer k-mesh than the energies' moved an energy of adsorption by up to 0.03 eV (1.8%), a wider cell (where the site was the same) by 0.02 eV (1.3%), and more held layers by 0.03 eV (1.8%), where the percentages are of those energies' mean size.", "method": "Plane-wave PAW DFT in our DFT code. rev-vdW-DF2 made the structures and vibrations, from starts that learned potentials proposed, and r²SCAN+rVV10, optB88-vdW and RPBE are single points on those structures. optB88-vdW is close kin to rev-vdW-DF2, so their agreement shows little, and RPBE has no dispersion, so it binds large fragments too weakly. A star marks what is adsorbed. Each fragment is alone in its cell on a clean face, where a film that grows is crowded and rough. Energies are electronic, with no zero-point energy unless they say so. The slab is Co30Si60, with its lowest 54 atoms held, in a cell of 1.21 nm² by 22.5 Å, with a dipole correction. Its k-mesh is 2×2 shifted for structures and 3×3 shifted for energies, which are extrapolated from a Gaussian smearing of 0.2 eV. Each energy had a search for lower electronic states. rev-vdW-DF2's also tested for a magnet, and the other methods have spin only where it found one. Wavenumbers are with the slab held still, so by the reduced mass the stretch of a bond to one of its atoms is too low, by up to about half where that atom is much the lighter. Reactants and products are each at their lowest found, and apart, from runs that aren't among those timed here. Atoms count as bonded within 1.22 times the sum of their covalent radii plus 0.1 Å, and hollows of different stacking aren't told apart.", "search": "The learned potential PET-MAD began 18 scans and 40 guesses with the bonds half made, and refined the lowest, which it also tried at 24 other places. Another learned potential climbed from 32 copies of the lowest tops. DFT tried 4 of the lowest paths, and a lower one may exist. Moves between sites and conformers are taken to be faster than the step. One calculator jumped between all these structures, which is the likely cause of any warning on its trajectory's energy.", "known_errors": ["Against 15 barriers of small molecules on Ru, Rh, Ir and NiAl, derived from measurements (three are those of functionals that match molecular beams, one of them RPBE), the mean absolute error was 0.41 eV (46% of the mean size) in rev-vdW-DF2, 0.50 (55%) in r²SCAN+rVV10, 0.35 (39%) in optB88-vdW and 0.16 (18%) in RPBE. On average rev-vdW-DF2 put the 7 from the gas 0.56 eV (77%) too low, the 5 splittings on the surface 0.29 eV (31%) too low and the 3 recombinations 0.28 eV (22%) too high. In rev-vdW-DF2, 29 differences between them of over 0.2 eV (0.87 on average) were 58% off, and 86% had the right sign. So rev-vdW-DF2 missed our pass mark (0.2 eV and 25%, with differences under 50% off and 85% right in sign). RPBE met it. Trends between faces are barely tested. No measured case had a halogen, a precursor or a large ligand, or was on Mo or a silicide.", "A random 162 steps were searched again on PET-MAD alone, about three times as hard and from another seed. In rev-vdW-DF2 its top was over 0.1 eV lower (about 14% of a typical barrier) in 24, and that much higher in 11. Only 10 of the lower ones were converged saddles that lead to the products, and those were at most 0.5 eV lower.", "As a test of the program alone, VASP made r²SCAN+rVV10 single points on the same structures for 1099 steps of smaller fragments without spin. Its barriers differed from our DFT code's by a mean 0.004 eV (0.6% of their mean size), and by at most 0.03."], "outcome": "The top is a saddle that was converged on DFT's forces, with a negative curvature along its mode. DFT relaxations from its two sides gave the structures before and after it. Those could stop at 0.05 eV/Å, so either may be a shelf and no true minimum.", "top_above_the_reactants_eV": {"rev-vdW-DF2": 1.22, "r²SCAN+rVV10": 1.3, "optB88-vdW": 1.13, "RPBE": 1.24, "range": "0.17 eV, 14% of their mean size (0.17 eV without RPBE)"}, "reaction_energy_eV": {"rev-vdW-DF2": -0.76, "r²SCAN+rVV10": -0.98, "optB88-vdW": -0.77, "RPBE": -0.75, "range": "0.23 eV, 28% of their mean size (0.22 eV without RPBE)", "signs": "agree"}, "rates": {"about": "By transition-state theory, at kT/h over the highest in free energy of the top and the two sides, with no tunnelling, diffusion or count of equivalent paths. Where two fragments meet, a constant is per site, and is to be multiplied by both coverages. The adsorbate's atoms vibrate harmonically on a rigid slab, with imaginary modes and those under 50 cm⁻¹ raised to that, which understates the entropy of what is loosely bound.", "°C": [200, 300, 400], "forward": {"rev-vdW-DF2_zero_point_change_to_the_top_eV": -0.12, "rev-vdW-DF2_prefactor_over_the_top_at_300_°C_per_s": "1.1e+13", "log10_rate_constant_per_s": {"rev-vdW-DF2": [1.3, 3.4, 4.9], "r²SCAN+rVV10": [0.4, 2.7, 4.3], "optB88-vdW": [2.2, 4.2, 5.5], "RPBE": [1.0, 3.2, 4.7], "range": [1.8, 1.5, 1.2], "range_without_RPBE": [1.8, 1.5, 1.2]}}, "backward": {"rev-vdW-DF2_zero_point_change_to_the_top_eV": -0.05, "rev-vdW-DF2_prefactor_over_the_top_at_300_°C_per_s": "1.1e+13", "log10_rate_constant_per_s": {"rev-vdW-DF2": [-7.5, -3.9, -1.3], "r²SCAN+rVV10": [-10.7, -6.5, -3.6], "optB88-vdW": [-6.8, -3.2, -0.8], "RPBE": [-7.7, -4.0, -1.4], "range": [3.9, 3.3, 2.8], "range_without_RPBE": [3.9, 3.3, 2.8]}}}, "in_rev-vdW-DF2": {"apart": {"CHNH2*": "C to 1 Co and 1 Si; N to 1 Co", "CH*": "C to 2 Co and 2 Si", "NH2*": "N to 2 Si"}, "along_the_path": {"before": {"eV_against_the_top_on_the_structures_mesh": -0.78, "parting_C1–N3_Å": 1.5, "bonded": "C to 1 Co and 1 Si; N to 1 Si"}, "top": {"eV_against_the_top_on_the_structures_mesh": 0.0, "parting_C1–N3_Å": 2.21, "bonded": "C to 1 Co and 1 Si; N to 1 Si"}, "after": {"eV_against_the_top_on_the_structures_mesh": -2.08, "parting_C1–N3_Å": 3.0, "bonded": "C to 2 Co and 2 Si; N to 2 Si"}}, "at_the_top": {"bonds_to_the_slab_Å": {"C1–Si(s)": [1.82], "C1–Co(s)": [1.87], "N3–Si(s)": [1.84]}, "own_bonds_Å": {"C1–H2": 1.09, "N3–H4": 1.03, "N3–H5": 1.03}, "bader_charge_e": -1.4, "bader_charges_e": {"C1": -0.91, "H2": 0.08, "N3": -1.3, "H4": 0.37, "H5": 0.37}, "work_function_eV": {"clean": 5.09, "with_it": 4.58}, "d_band_centre_of_the_bonded_atoms_when_clean_eV": -1.17, "largest_move_of_a_slab_atom_Å": 0.37, "wavenumbers_cm-1": "281i 172 233 357 459 510 654 683 731 812 843 1482 3060 3314 3418", "structure_Å": "C1 0.00 0.00 1.32; H2 0.16 -0.06 2.40; N3 -1.98 -0.93 1.58; H4 -1.71 -1.58 2.34; H5 -2.64 -0.24 1.96; Co(s) 0.63 1.29 0.13; Si(s) 0.31 -1.14 -0.07; Si(s) -2.54 -1.74 0.03"}}, "run_times": ["a search for a fragment's poses with the learned potential PET-MAD (95 atoms): 214 s on 16 vCPUs (Intel Xeon).", "a search for a step's saddles with the learned potential PET-MAD (95 atoms): 497 s on 16 vCPUs (AMD EPYC).", "rev-vdW-DF2 search for a saddle and its ends in our DFT code, with the learned potential PET-MAD choosing the steps, 2 runs (95 atoms): 608 to 836 s each on 16 vCPUs (AMD EPYC).", "rev-vdW-DF2 relaxation of a slab in our DFT code (90 atoms): 25 s on 16 vCPUs (AMD EPYC).", "rev-vdW-DF2 single point on a slab in our DFT code, with a search for lower electronic states, 3 runs (90 to 95 atoms): 28 to 522 s each on 16 vCPUs (AMD EPYC, Intel Xeon).", "r²SCAN+rVV10 single point on a slab in our DFT code, with a search for lower electronic states, 2 runs (90 to 95 atoms): 234 to 582 s each on 16 vCPUs (Intel Xeon).", "optB88-vdW single point on a slab in our DFT code, with a search for lower electronic states, 2 runs (90 to 95 atoms): 46 to 51 s each on 16 vCPUs (AMD EPYC, Intel Xeon).", "RPBE single point on a slab in our DFT code, with a search for lower electronic states, 2 runs (90 to 95 atoms): 30 to 50 s each on 16 vCPUs (AMD EPYC, Intel Xeon).", "searches for saddles and their ends with a learned potential, and not DFT (95 atoms): 26 s on one shared H100.", "rev-vdW-DF2 force constants of an adsorbate by finite differences in our DFT code (95 atoms): 629 s on 16 vCPUs (AMD EPYC)."]}